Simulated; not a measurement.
{"formula": "Zr3V2Ga4", "space_group": "Pnma", "property": "magnetic ground state among collinear orders", "method": {"name": "r²SCAN", "program": "dft", "known_error": "On metals of V to Ni other than oxides and halides in our tests, it told rightly whether a magnet has a net moment or is an antiferromagnet in 82 of 96, made strong magnets' net moments 14% too large on average, and gave moments to 13 of 22 that have no magnetic order. Its competing phases and elements may have used any of our builds. Put on one zero, their energies agreed within 0.13 meV per atom in nine of ten, but about one magnetic run in fifty ended in another state."}, "notes": ["The moments are spins alone, and a site's is that within a sphere whose radius is about 0.4 of its atom's shortest bond.", "A label such as V1 counts that element's sites, in the structure's order.", "Plain r²SCAN's moments in the antiferromagnetic metals that we tested were about right where the measured ones are large, but 1 to 2 μB too high where those are about 2 μB or less. Plain r²SCAN also gives moments, small or large, to many metals that have no magnetic order."], "caution": "Some of these results are doubtful; see the notes after them.", "values": {"magnetic_order": "antiferromagnetic", "kind_of_order_is_decided_in_this_method": true, "net_moment_μB_per_formula_unit": 0.0, "site_moments_μB": {"V1": [1.71, -1.71], "V2": [1.67, -1.67]}, "list_of_orders": [{"order": "the ground state's order (spins opposed in all of the V2–V2 pairs at 2.52 Å, all of the V1–V2 pairs at 4.18 Å and none at 4.91 Å)", "energy_meV_per_magnetic_atom": -72}, {"order": "spins opposed in all of the V2–V2 pairs at 2.52 Å, half of the V1–V2 pairs at 4.18 Å and all at 4.91 Å", "energy_meV_per_magnetic_atom": -66}, {"order": "spins opposed in all of the V2–V2 pairs at 2.52 Å, half of the V1–V2 pairs at 4.18 Å and 3/4 at 4.91 Å", "energy_meV_per_magnetic_atom": -65}, {"order": "parallel spins (1.3 μB on V)", "energy_meV_per_magnetic_atom": 0}]}, "structure": {"cell": {"a": 16.865, "b": 5.446, "c": 13.708}, "sites": [["Zr", "4c", 0.0334, 0.25, 0.1479], ["Zr", "4c", 0.06, 0.25, 0.7685], ["Zr", "4c", 0.0628, 0.25, 0.5287], ["Zr", "4c", 0.208, 0.25, 0.315], ["Zr", "4c", 0.328, 0.25, 0.973], ["Zr", "4c", 0.3517, 0.25, 0.6814], ["V", "8d", 0.1312, 0.006, 0.9598], ["V", "8d", 0.1894, 0.0103, 0.6636], ["Ga", "4c", 0.1904, 0.25, 0.1095], ["Ga", "4c", 0.2224, 0.25, 0.8238], ["Ga", "4c", 0.2381, 0.25, 0.5117], ["Ga", "4c", 0.3777, 0.25, 0.3016], ["Ga", "4c", 0.4395, 0.25, 0.1265], ["Ga", "4c", 0.4859, 0.25, 0.5507], ["Ga", "8d", 0.0645, 0.5082, 0.3411]], "relaxed_in": "r²SCAN", "starting_structure": "a calculated one from the Materials Project"}, "ground_state": {"method": "r²SCAN", "program": "dft", "energy_above_hull_meV_per_atom": 20}, "notes_on_the_results": {"notes": ["By their coarse meshes of k-points, the list's energies can be several meV off.", "Spins are opposed in all of the V2–V2 pairs at 2.61 Å and in all of the V1–V1 pairs at 2.66 Å.", "This is the lowest state found from 80 collinear starts. The list's distances and energies, per V, are from rougher runs with fewer k-points, on the structure relaxed from parallel spins. With the two compared states relaxed and with the full k-points, this state lies 86 meV per V below parallel spins. The list leaves out further states, from −58 up."]}}